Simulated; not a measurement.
{"material": "amorphous SiO₂/largely crystalline HfO₂ with an oxide layer of 75% Sr and 25% La", "family": "dipole layers between amorphous silica and largely crystalline hafnia", "design": {"dopant": "La", "codopant": "Sr", "share": 75}, "added_cations_1e14_per_cm2": {"La": 1.81, "Sr": 5.44}, "method": "Learned potentials made this structure. NEP89 quenched the two films, and PET-MAD relaxed them, and then, with every mass set to 25 u, melted the middle of the stack at 5000 K, held it at 3200 K for 4.5 ps, cooled it to 1400 K in 9 ps and then to 100 K, and relaxed it. r²SCAN at 500 eV (PAW, Γ point, dipole correction) then relaxed it for up to 12 steps, towards 0.12 eV/Å. Atoms tagged 0 stayed where the potentials put them, and those tagged 2 moved as one body. The undoped stacks' and crystalline oxides' values were calculated beforehand in the DFT code, with the same PAW files. A threshold shift is the vacuum step of a blank, which is the same stack with a layer of HfO₂, less this stack's.", "check_against_measurements": "This method missed its check: for six elements, differences between mean shifts were 0.32 V off, where 0.25 was allowed and predicting no change gives 0.44. That supports a large change's direction, and not its size. The other quantities are unchecked. Measured with Sr alone, in other stacks: the most negative of five caps of unknown dose (Kirsch et al., Applied Physics Letters, 2008), whose shifts were 0.25 to 0.6 V in size (Sivasubramani et al., VLSI Symposium 2007).", "limits": "There is no silicon channel, gate metal or fixed charge, and the layer was put at the interface by hand. The potentials have no explicit long-range electrostatics. PET-MAD's energies favour large dipoles more than r²SCAN's do, so it probably exaggerates differences between layers. The slab's free faces can set its gap. The melt's height is fixed by an assumed volume for each oxide, which the added thickness mostly repeats.", "note": "This is one small glass. Its step scatters from glass to glass by 0.6 to 1.2 V, depending on the layer, so only the mean of many is a prediction. A state's shares are as the DFT code divides it among the atoms, and another division would give other shares.", "zero_of_the_shifts": "The blank only adds HfO₂ to HfO₂, which should shift nothing, yet its vacuum step lies 0.26 ± 0.05 V from that of the stack with no layer, for an unknown cause. So the zero of these shifts is unsure by about that much, and those from the blank were mostly more negative than the measured ones.", "threshold_shift_of_all_cells_V": {"mean": -1.017, "standard_error": 0.077, "cells": 128, "mean_from_the_stack_with_no_layer": -0.752}, "r2SCAN": {"vacuum_step_hafnia_less_silica_eV": -1.218, "slab_gap_eV": 3.711, "highest_filled_state_shares": {"Si": 0.01, "O": 0.88, "Hf": 0.0, "Sr": 0.03, "La": 0.08}, "lowest_empty_state_shares": {"Si": 0.0, "O": 0.39, "Hf": 0.61, "Sr": 0.0, "La": 0.0}, "threshold_shift_V": 0.597, "largest_force_left_eV_per_angstrom": 0.102, "dopants": {"La": {"effective_coordination_number": 4.83, "oxygen_bond_angstrom": 2.379, "share_of_its_oxygens_on_Si": 0.75, "share_of_its_oxygens_on_Hf": 0.17}, "Sr": {"effective_coordination_number": 5.43, "oxygen_bond_angstrom": 2.509, "share_of_its_oxygens_on_Si": 0.46, "share_of_its_oxygens_on_Hf": 0.54}}, "Si_O_Si_bridges": 43, "oxygens_on_one_Si": 10, "O_O_bonds": 0}, "structure_from_the_learned_potentials": {"cell_angstrom": [10.5, 10.5, 30.0], "elements": "Si O O Si Si O O O O Si O O O Si O Si O Si O O O O Si O Si Si Si Si O O Si O O O Si Si Si Si O O O O Si O O O Si O O O O O O O O Si O O O O O O O O O Si O Si O Si O Si O O O Hf O O Hf O Hf Hf Hf O O Hf Hf O Hf O O O Hf O Hf O O O O O Hf Hf O O Hf O Hf O O O O O O Hf Hf O O Hf O O O O O Hf O Hf O O O Hf O Hf O O O Hf Hf O O Hf O O O O Sr La O Sr Sr O O O Sr O O O La Sr O Sr O", "tags": "01111010111010101101110001110011001101001000010100111111110111100010000121221121212121122221121111212221221111211112212212112222221221121211212111111111111111111", "positions_angstrom": [[6.169, 8.598, 8.848], [1.614, 8.742, 16.962], [9.757, 3.16, 10.068], [10.208, 9.932, 11.148], [5.304, 3.806, 14.775], [3.147, 6.063, 7.088], [0.43, 7.562, 14.685], [7.966, 6.501, 6.345], [5.538, 8.097, 10.242], [7.879, 5.941, 12.152], [4.298, 2.668, 15.344], [3.481, 0.656, 8.508], [6.367, 3.156, 13.664], [1.668, 5.991, 7.778], [9.649, 9.833, 12.629], [1.436, 3.488, 6.479], [1.284, 10.262, 11.169], [0.224, 2.639, 14.128], [7.749, 8.847, 9.039], [2.065, 9.367, 13.551], [4.989, 1.072, 10.529], [1.211, 7.355, 11.962], [9.06, 3.06, 6.825], [9.16, 4.525, 7.469], [2.323, 1.757, 8.696], [10.229, 3.918, 11.416], [3.919, 6.146, 13.016], [1.806, 6.24, 10.876], [2.502, 4.258, 5.466], [5.231, 5.897, 5.688], [8.771, 7.82, 9.76], [6.28, 4.365, 15.916], [0.892, 1.212, 9.217], [1.892, 6.64, 9.258], [5.127, 8.585, 11.725], [6.232, 3.533, 12.031], [6.396, 6.218, 6.832], [2.522, 10.099, 12.125], [6.425, 4.864, 7.769], [9.197, 1.808, 7.858], [7.81, 6.535, 13.625], [5.918, 7.503, 7.688], [6.14, 3.351, 7.192], [2.119, 2.193, 7.143], [5.834, 2.175, 8.262], [2.879, 2.606, 10.004], [3.899, 4.96, 6.116], [6.057, 9.586, 12.54], [10.445, 3.09, 5.884], [4.702, 3.563, 6.443], [3.606, 9.111, 11.492], [0.289, 2.82, 12.467], [0.864, 4.953, 10.942], [7.202, 2.54, 11.312], [5.048, 7.298, 12.763], [3.86, 2.046, 11.189], [3.247, 5.845, 11.558], [9.286, 0.606, 10.401], [7.493, 2.953, 6.31], [4.508, 4.988, 13.955], [8.119, 7.066, 11.024], [10.069, 8.636, 10.203], [9.078, 4.803, 12.159], [9.209, 6.753, 8.676], [0.376, 6.528, 6.858], [5.028, 0.92, 8.926], [1.302, 1.532, 14.662], [9.854, 1.72, 9.341], [5.696, 10.062, 8.426], [9.309, 6.097, 7.228], [1.32, 4.409, 7.839], [1.522, 7.742, 13.531], [7.374, 10.262, 22.716], [9.049, 8.964, 20.894], [2.12, 2.526, 24.482], [5.624, 3.898, 23.006], [5.394, 10.245, 16.741], [6.995, 0.906, 19.1], [3.876, 6.481, 24.109], [0.427, 3.939, 18.858], [2.124, 3.896, 23.009], [0.912, 6.91, 16.717], [9.123, 9.148, 23.009], [7.26, 6.084, 19.151], [5.627, 5.336, 24.533], [3.69, 2.372, 20.279], [8.942, 10.263, 19.031], [7.373, 7.736, 22.525], [0.376, 6.483, 24.109], [0.371, 7.735, 22.525], [9.124, 7.777, 24.482], [4.255, 0.654, 19.516], [2.232, 5.2, 19.224], [5.626, 0.086, 24.532], [2.191, 10.058, 18.664], [2.47, 0.847, 17.192], [2.034, 6.502, 20.794], [7.9, 3.557, 18.544], [2.121, 7.776, 24.484], [0.484, 4.045, 14.87], [2.123, 9.147, 23.01], [7.376, 6.483, 24.108], [3.869, 7.735, 22.526], [5.616, 3.242, 20.636], [0.374, 1.233, 24.107], [0.374, 10.26, 22.719], [7.53, 2.543, 20.237], [0.666, 6.646, 18.753], [9.1, 3.792, 20.88], [5.642, 8.594, 20.752], [0.37, 2.484, 22.523], [9.29, 0.429, 17.281], [7.429, 8.848, 18.75], [9.156, 5.226, 18.85], [7.525, 7.6, 20.376], [9.124, 0.086, 24.532], [3.868, 2.484, 22.523], [0.361, 2.609, 20.397], [0.376, 5.012, 22.719], [2.125, 0.085, 24.533], [0.294, 9.387, 19.104], [5.621, 2.528, 24.478], [4.092, 6.052, 19.418], [0.411, 7.796, 20.427], [2.127, 5.335, 24.534], [3.874, 1.234, 24.107], [9.121, 2.528, 24.478], [3.874, 5.011, 22.719], [5.622, 7.777, 24.48], [9.124, 3.898, 23.007], [2.182, 9.037, 20.821], [7.375, 1.234, 24.105], [3.873, 10.26, 22.719], [2.122, 3.727, 20.91], [1.774, 1.296, 19.885], [5.624, 9.148, 23.008], [3.744, 7.682, 20.442], [7.37, 2.487, 22.522], [9.501, 5.979, 16.988], [5.577, 9.909, 18.67], [9.125, 5.336, 24.532], [9.289, 1.319, 20.261], [7.375, 5.013, 22.717], [3.812, 8.762, 18.706], [8.67, 4.774, 15.025], [7.792, 0.8, 12.737], [9.188, 2.159, 14.454], [10.202, 10.116, 15.188], [1.99, 3.222, 16.59], [4.622, 3.305, 11.797], [2.303, 5.585, 17.129], [7.727, 10.302, 14.772], [6.609, 8.321, 14.658], [2.808, 6.856, 13.978], [3.182, 1.087, 12.365], [3.438, 3.511, 18.691], [3.488, 0.457, 15.354], [5.594, 4.677, 18.216], [9.31, 6.494, 20.468], [7.394, 1.518, 16.396], [6.524, 5.104, 11.776]]}, "structure_after_r2SCAN": {"cell_angstrom": [10.5, 10.5, 30.0], "elements": "Si O O Si Si O O O O Si O O O Si O Si O Si O O O O Si O Si Si Si Si O O Si O O O Si Si Si Si O O O O Si O O O Si O O O O O O O O Si O O O O O O O O O Si O Si O Si O Si O O O Hf O O Hf O Hf Hf Hf O O Hf Hf O Hf O O O Hf O Hf O O O O O Hf Hf O O Hf O Hf O O O O O O Hf Hf O O Hf O O O O O Hf O Hf O O O Hf O Hf O O O Hf Hf O O Hf O O O O Sr La O Sr Sr O O O Sr O O O La Sr O Sr O", "tags": "01111010111010101101110001110011001101001000010100111111110111100010000121221121212121122221121111212221221111211112212212112222221221121211212111111111111111111", "positions_angstrom": [[6.169, 8.598, 8.848], [1.543, 9.047, 16.825], [9.759, 3.191, 10.008], [10.213, 9.946, 11.127], [5.298, 3.888, 14.683], [3.147, 6.063, 7.088], [0.378, 7.708, 14.592], [7.966, 6.501, 6.345], [5.541, 8.104, 10.243], [7.876, 5.992, 12.116], [4.254, 2.781, 15.212], [3.481, 0.656, 8.508], [6.349, 3.227, 13.575], [1.668, 5.991, 7.778], [9.649, 9.849, 12.604], [1.436, 3.488, 6.479], [1.281, 10.307, 11.148], [0.203, 2.752, 14.034], [7.749, 8.847, 9.039], [2.08, 9.444, 13.503], [4.98, 1.113, 10.522], [1.207, 7.426, 11.915], [9.06, 3.06, 6.825], [9.16, 4.525, 7.469], [2.323, 1.757, 8.696], [10.212, 3.961, 11.357], [3.907, 6.256, 12.994], [1.804, 6.282, 10.869], [2.502, 4.258, 5.466], [5.231, 5.897, 5.688], [8.796, 7.848, 9.741], [6.284, 4.399, 15.839], [0.892, 1.212, 9.217], [1.892, 6.64, 9.258], [5.139, 8.667, 11.701], [6.228, 3.608, 11.942], [6.396, 6.218, 6.832], [2.531, 10.178, 12.085], [6.425, 4.864, 7.769], [9.197, 1.808, 7.858], [7.782, 6.588, 13.588], [5.918, 7.503, 7.688], [6.14, 3.351, 7.192], [2.119, 2.193, 7.143], [5.834, 2.175, 8.262], [2.877, 2.646, 9.965], [3.899, 4.96, 6.116], [6.088, 9.677, 12.48], [10.445, 3.09, 5.884], [4.702, 3.563, 6.443], [3.63, 9.212, 11.448], [0.265, 2.834, 12.376], [0.87, 4.993, 10.943], [7.193, 2.615, 11.217], [5.029, 7.416, 12.772], [3.861, 2.114, 11.157], [3.255, 5.924, 11.539], [9.279, 0.62, 10.395], [7.493, 2.953, 6.31], [4.515, 5.096, 13.91], [8.155, 7.139, 11.026], [10.098, 8.679, 10.141], [9.06, 4.842, 12.106], [9.209, 6.753, 8.676], [0.376, 6.528, 6.858], [5.028, 0.92, 8.926], [1.264, 1.651, 14.593], [9.854, 1.72, 9.341], [5.696, 10.062, 8.426], [9.309, 6.097, 7.228], [1.32, 4.409, 7.839], [1.506, 7.838, 13.472], [7.325, 10.665, 22.552], [8.99, 9.341, 20.742], [2.071, 2.929, 24.317], [5.575, 4.301, 22.842], [5.374, 10.5, 16.624], [6.951, 1.253, 18.969], [3.827, 6.884, 23.945], [0.388, 4.255, 18.691], [2.075, 4.299, 22.844], [0.86, 7.192, 16.61], [9.074, 9.551, 22.844], [7.216, 6.45, 18.987], [5.578, 5.739, 24.368], [3.65, 2.722, 20.137], [8.89, 10.631, 18.91], [7.323, 8.139, 22.36], [0.327, 6.886, 23.945], [0.322, 8.138, 22.36], [9.075, 8.18, 24.318], [4.229, 1.004, 19.404], [2.194, 5.537, 19.087], [5.577, 0.489, 24.367], [2.133, 10.392, 18.56], [2.463, 1.156, 17.107], [1.989, 6.876, 20.639], [7.861, 3.902, 18.406], [2.072, 8.179, 24.32], [0.484, 4.186, 14.711], [2.074, 9.55, 22.846], [7.327, 6.886, 23.944], [3.82, 8.138, 22.361], [5.572, 3.61, 20.474], [0.325, 1.636, 23.942], [0.325, 10.663, 22.554], [7.49, 2.9, 20.086], [0.589, 6.943, 18.635], [9.061, 4.181, 20.711], [5.595, 8.971, 20.581], [0.321, 2.887, 22.358], [9.29, 0.811, 17.19], [7.4, 9.199, 18.59], [9.112, 5.564, 18.747], [7.477, 7.966, 20.216], [9.075, 0.489, 24.368], [3.818, 2.887, 22.359], [0.321, 2.958, 20.239], [0.327, 5.415, 22.555], [2.076, 0.488, 24.368], [0.232, 9.725, 18.964], [5.572, 2.93, 24.313], [4.052, 6.395, 19.275], [0.353, 8.144, 20.273], [2.078, 5.738, 24.369], [3.825, 1.636, 23.943], [9.072, 2.93, 24.314], [3.825, 5.414, 22.554], [5.573, 8.18, 24.316], [9.075, 4.301, 22.842], [2.137, 9.406, 20.663], [7.326, 1.637, 23.941], [3.824, 10.663, 22.554], [2.072, 4.102, 20.75], [1.735, 1.651, 19.754], [5.574, 9.551, 22.844], [3.698, 8.033, 20.283], [7.32, 2.89, 22.357], [9.457, 6.257, 16.86], [5.535, 10.243, 18.558], [9.076, 5.739, 24.368], [9.241, 1.687, 20.142], [7.326, 5.416, 22.552], [3.76, 9.103, 18.554], [8.692, 4.898, 14.994], [7.819, 0.897, 12.682], [9.161, 2.31, 14.373], [10.181, 10.291, 15.157], [1.988, 3.48, 16.459], [4.613, 3.392, 11.726], [2.252, 5.882, 17.0], [7.737, 10.444, 14.738], [6.661, 8.453, 14.612], [2.772, 6.939, 13.946], [3.171, 1.172, 12.337], [3.41, 3.846, 18.549], [3.422, 0.583, 15.271], [5.565, 4.991, 18.087], [9.245, 6.868, 20.346], [7.338, 1.756, 16.248], [6.514, 5.184, 11.707]]}, "run_times": ["melt and quench of 2 cells with the learned potential PET-MAD, 64 runs (161 atoms): 2,054 to 5,359 s each on 4 vCPUs (AMD EPYC, Intel Xeon).", "r²SCAN relaxation, 128 runs (161 atoms): 134 to 1,491 s each on 16 vCPUs (AMD EPYC, Intel Xeon).", "HSE06 single point, 4 runs (161 atoms): 350 to 534 s each on 16 vCPUs (AMD EPYC)."]}